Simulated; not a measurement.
{"title": "Electromigration barriers: the Si adatom on Ta2Si(211)", "crystal": {"formula": "Ta2Si", "structure": "CuAl2 type", "space group": "I4/mcm (140)", "r²SCAN conventional cell's edges in Å, and its angles": [6.166, 6.166, 5.051, 90.0, 90.0, 90.0]}, "face": "A bare cut whose top atoms have shifted to the lowest form that was found within its own cell. The learned potentials PET-MAD and PET-OMat searched each of this plane's 5 cuts for such forms, and DFT relaxed their lowest few. Such a form can have a whole layer shifted, or atoms exchanged. Another cut was the lowest before that search, but in deeper slabs this form lies 0.17 J/m² (about 6% of the plane's surface energy) under it in r²SCAN. The lower one is richer in Si, so their order is that for a stoichiometric bulk's chemical potentials at 300 °C, and can reverse in a bulk that is short of Si. There was no search for a wider reconstruction. It has Si outermost. Of the 5 densest lattice planes that were compared, this had the lowest r²SCAN surface energy, as the mean of an ideal cut's two sides. Those cuts are all between whole layers. A face with only part of its top layer wasn't among them, and can be lower.", "method": "Plane-wave PAW DFT, in a periodic slab of 75 atoms, 9.5 Å thick, with its lowest layers held, about 15 Å of vacuum and a dipole correction, at the perfect crystal's lattice at 0 K, with no spin–orbit coupling or zero-point energy. The learned potential PET-MAD proposed the starting structures, and gives none of the values. Structures and vibrations are r²SCAN's, without spin, with 0.25 eV of Gaussian smearing and k-points about 0.24 Å⁻¹ apart. Energies are single points on an interpolated mesh that is twice as fine, extrapolated from 0.15 eV of smearing to none, each with a search for lower electronic and magnetic states at 0.42 Å⁻¹. PBEsol and RPBE take those structures, scaled to their own volumes of the crystal. The smooth cutoff's middle is 360 eV in r²SCAN and 360 eV in the others. The vibrations of form 3 and form 2 were run separately, in 14 minutes on an H100, and aren't among its listed runs.", "lab_check": "This method missed its lab check. The main method differed from 11 measured barriers of a metal's own adatom, on faces of Al, Cu, Ir, Rh and W, by 22% on average (9 too high), and gave no value for 1 more. Our limit for passing is 20%. Vacancies, formation energies and compounds' faces are unchecked.", "our_tests": "In r²SCAN, on pure metals, larger slabs moved 47 defects' easiest barriers on average by 5% of their mean size (0.29 eV at most, and 8 by over 10%), their formation energies by 10% (0.22 eV, and 22), and 39 activation energies by 4% (0.28 eV, and 7). Denser k-points moved barriers and activation energies by under 1% on average, and δD's prefactor by up to twofold. Compounds' faces weren't tested so. A search can miss a lower form or route. ", "about": "As this defect travels it carries 1 Si atom with it. A migration barrier is the highest saddle of the lowest route found on which the defect advances without end, over the lowest form that has the same atoms, which needn't lie on that route. How much it carries depends on its number too, so the activation energy adds its formation energy, with atoms taken from or given to the bulk. That is an effective energy at 300 °C, with the chemical potentials that the bulk's single defects set at the exact composition. δD is its number per area in equilibrium, with its vibrations' entropy, times its diffusion coefficient and an atom's volume, on a terrace with no steps or thermal expansion. Neither δD nor the activation energy is given where it forms for under 0.15 eV in this slab, since a face with so cheap a defect wouldn't stay in this form. Rates are from classical harmonic transition-state theory, with the forms in equilibrium with each other, and are poor for barriers under about 0.15 eV. All methods use r²SCAN's vibrations of all the free atoms, in which any mode under 0.7 THz counts as that, but for a saddle's unstable one. Diffusion is that of a walk on the listed hops. A hop with no prefactor of its own takes that of r²SCAN's limiting one, and a form with no vibrations of its own takes the entropy of r²SCAN's lowest. The walk's count of parallel paths can be threefold off. The temperatures stand for a working chip, an accelerated test and the hottest step in making its wiring, at zero pressure. The current's force isn't calculated here. Lengths are in Å, volumes in Å³, charges in e and moments in μB. Bader charges are rough, and are left out where the program found their basins unstable.", "search": {"about": "The potential tried the extra atom's hops, alone and in exchange with a neighbour. The defect could have at most two further misplaced atoms or empty sites, within about 5 Å, and no deeper than 1.6 Å. That width left out its displaced neighbours. A second search, from another seed, went on from the first. It sought no saddle over 7 eV. r²SCAN screened the likely hops by single points, and refined the lowest routes by climbing-image elastic bands.", "on the potential": {"forms": 9, "elastic bands": 218}, "in r²SCAN": {"single points": 24, "relaxations": 7, "elastic bands": 9}}, "supercell": [[8.8367, 7.8737, 0.0], [-6.2795, 7.8737, 0.0], [0.0, 0.0, 25.0]], "top layers of the clean face, in r²SCAN": {"Si": {"mean Bader charge": -0.94}, "Ta": {"mean Bader charge": 0.76}}, "forms, with energies over each method's lowest": [{"form": 1, "energy, eV": {"r²SCAN": 0.0, "PBEsol": 0.0, "RPBE": 0.0}, "in r²SCAN": {"parts": [{"part": "Si adatom", "height over the top": 0.23, "straight beneath": "no atom", "neighbours": {"Si": "1 at 2.36, 1 at 2.44", "Ta": "2 at 2.65, 1 at 2.74"}, "Bader charge": -0.54}], "structure": {"elements, in order": "Si12Ta24Si16Ta24", "positions": [[-0.633, 3.9188, 6.5], [0.633, 5.7386, 7.7102], [1.899, 7.5584, 8.9204], [-1.8738, 9.3781, 10.1305], [-1.8738, 11.7925, 6.5], [5.6717, 5.7386, 7.7102], [6.9377, 7.5584, 8.9204], [3.1649, 9.3781, 10.1305], [3.1649, 11.7925, 6.5], [-4.4057, 5.7386, 7.7102], [-3.1397, 7.5584, 8.9204], [-0.633, 1.5044, 10.1305], [-4.425, 8.1702, 6.7092], [3.1524, 6.156, 7.0825], [1.8864, 3.5013, 7.1277], [-1.8544, 9.3607, 7.5009], [-0.6523, 3.9361, 9.1296], [1.8864, 1.9219, 9.5028], [-0.6204, 7.1409, 9.5481], [1.9183, 5.1267, 9.9213], [0.6137, 8.1702, 6.7092], [1.9116, 14.0297, 7.0825], [0.6456, 11.375, 7.1277], [3.1843, 9.3607, 7.5009], [4.3864, 3.9361, 9.1296], [0.6456, 9.7956, 9.5028], [4.4183, 7.1409, 9.5481], [0.6775, 13.0004, 9.9213], [5.6524, 8.1702, 6.7092], [-1.8863, 6.156, 7.0825], [5.6843, 11.375, 7.1277], [-0.6136, 1.487, 7.5009], [3.1456, 11.8098, 9.1296], [5.6843, 9.7956, 9.5028], [-5.6591, 7.1409, 9.5481], [-3.1204, 5.1267, 9.9213], [0.6149, 3.3336, 11.3462], [1.8797, 5.1489, 12.5876], [3.1377, 6.9759, 13.9887], [0.6064, 0.9119, 15.0413], [0.5895, 4.7097, 15.9865], [-0.6285, 11.2086, 11.3204], [0.6715, 13.0339, 12.5597], [1.8902, 14.8875, 13.9583], [-0.5302, 8.8552, 15.0629], [-0.5451, 12.5097, 16.0947], [4.4125, 11.2023, 11.3527], [-3.1567, 5.1432, 12.5805], [-1.9068, 7.0468, 13.9727], [4.4528, 8.7465, 15.054], [4.4346, 12.5737, 15.9891], [4.4208, 2.6763, 16.2193], [1.8907, 7.5776, 11.5781], [-0.6612, 5.6277, 11.9555], [3.1347, 2.8999, 11.983], [0.6441, 0.8291, 12.3279], [0.5693, 3.2466, 13.9627], [-3.2024, 9.3243, 14.3007], [0.6123, 6.6133, 14.3323], [3.0879, 4.4844, 14.812], [6.9213, 7.5878, 11.5788], [4.3949, 5.6121, 11.9515], [1.8858, 10.7742, 11.9551], [-0.5955, 8.7304, 12.3434], [-0.5488, 11.161, 13.892], [1.9276, 9.2809, 14.1904], [5.6568, 6.5196, 14.3384], [1.9725, 12.4505, 14.7621], [-3.1546, 7.592, 11.5724], [3.1539, 13.5018, 11.9443], [-1.9054, 2.8904, 11.9691], [4.4381, 8.6907, 12.34], [4.4193, 11.0874, 13.9906], [6.8946, 9.275, 14.221], [-4.4204, 6.5977, 14.3149], [-1.8956, 4.5987, 14.7889]]}}}, {"form": 2, "energy, eV": {"r²SCAN": 0.02, "PBEsol": 0.02, "RPBE": 0.01}, "in r²SCAN": {"parts": [{"part": "Si vacancy", "site's depth under the top": 0.0}, {"part": "Si adatom", "height over the top": 0.21, "straight beneath": "no atom", "neighbours": {"Si": "1 at 2.40, 1 at 2.45", "Ta": "1 at 2.63, 1 at 2.64, 1 at 2.70"}}, {"part": "Si adatom", "height over the top": 0.16, "straight beneath": "no atom", "neighbours": {"Si": "1 at 2.40, 1 at 2.51", "Ta": "1 at 2.58, 1 at 2.65, 1 at 2.70"}}], "dumbbell": "Si and Si share Si's site, 2.40 Å apart. Si and Si share Si's site, 2.40 Å apart.", "the parts' distances from each other": [2.25, 2.12, 2.4], "its vibrations' entropy over form 1's, in k": -0.9, "its share of these defects at 300 °C": 0.16}}, {"form": 3, "energy, eV": {"r²SCAN": 0.03, "PBEsol": 0.02, "RPBE": 0.01}, "in r²SCAN": {"parts": [{"part": "Si adatom", "height over the top": 0.23, "straight beneath": "no atom", "neighbours": {"Si": "1 at 2.30, 1 at 2.52", "Ta": "1 at 2.59, 1 at 2.62, 1 at 2.77"}}], "its vibrations' entropy over form 1's, in k": -0.2, "its share of these defects at 300 °C": 0.26}}, {"form": 4, "energy, eV": {"r²SCAN": 0.75, "PBEsol": 0.82, "RPBE": 0.66}, "in r²SCAN": {"parts": [{"part": "Si adatom", "height over the top": 0.35, "straight beneath": "no atom", "neighbours": {"Si": "1 at 2.17", "Ta": "1 at 2.42, 1 at 2.84, 1 at 2.86"}}], "dumbbell": "Si and Si share Si's site, 2.17 Å apart.", "other atoms far off any site, with that distance": [["Si", 1.12]]}}, {"form": 5, "energy, eV": {"r²SCAN": 0.9, "PBEsol": 0.82, "RPBE": 0.83}, "in r²SCAN": {"parts": [{"part": "Si adatom", "height over the top": 0.0, "straight beneath": "Si, 2.3 down", "neighbours": {"Si": "1 at 2.35, 1 at 2.48", "Ta": "1 at 2.75, 1 at 2.84, 1 at 2.91"}}]}}, {"form": 6, "energy, eV": {"r²SCAN": 1.4, "PBEsol": 1.33, "RPBE": 1.26}, "in r²SCAN": {"parts": [{"part": "Si adatom", "height over the top": 0.36, "straight beneath": "no atom", "neighbours": {"Si": "1 at 2.44", "Ta": "1 at 2.53, 1 at 2.61"}}]}}], "hops, with energies likewise": [{"hop": 1, "from form": 1, "to form": 2, "moves": ["Si goes 2.02 Å, from Si's site to off the sites"], "saddle, eV": {"r²SCAN": 0.55, "PBEsol": 0.5, "RPBE": 0.48}}, {"hop": 2, "from form": 3, "to form": 2, "moves": ["Si goes 2.2 Å, from Si's site to off the sites"], "saddle, eV": {"r²SCAN": 0.63, "PBEsol": 0.59, "RPBE": 0.54}}, {"hop": 3, "from form": 3, "to form": 4, "moves": ["Si goes 1.77 Å", "Si goes 1.05 Å, from Si's site to off the sites"], "saddle, eV": {"r²SCAN": 0.86, "PBEsol": 0.87, "RPBE": 0.74}}, {"hop": 4, "from form": 3, "to form": 1, "moves": ["Si goes 2.5 Å"], "saddle, eV": {"r²SCAN": 1.08, "PBEsol": 0.98, "RPBE": 0.95}, "r²SCAN Vineyard prefactor from form 1, THz": 8.7}, {"hop": 5, "from form": 5, "to form": 6, "moves": ["Si goes 1.91 Å"], "saddle, eV": {"r²SCAN": 1.48, "PBEsol": 1.35, "RPBE": 1.34}}, {"hop": 6, "from form": 5, "to form": 4, "moves": ["Si goes 2.82 Å"], "saddle, eV": {"r²SCAN": 1.53, "PBEsol": 1.46, "RPBE": 1.35}}, {"hop": 7, "from form": 6, "to form": 3, "moves": ["Si goes 2.7 Å"], "saddle, eV": {"r²SCAN": 1.8, "PBEsol": 1.78, "RPBE": 1.63}, "r²SCAN Vineyard prefactor from form 1, THz": 12.0}], "directions": {"along [-111]": {"the hops in one period of r²SCAN's route, each in some orientation and sense": [4, 1, 2], "limiting hop": {"r²SCAN": 4, "PBEsol": 4, "RPBE": 4}, "migration barrier, eV": {"r²SCAN": 1.08, "PBEsol": 0.98, "RPBE": 0.95, "spread": "0.13 eV, or 13% of their mean size"}, "rates": {"r²SCAN unstable mode, i THz": 4.1, "r²SCAN Vineyard prefactor from form 1, in the fixed cell, THz": 8.7, "log10 of the passages over one such saddle each way, per second, over the number of defects in the lowest form": {"100 °C": {"r²SCAN": -1.6, "PBEsol": -0.3, "RPBE": 0.2, "spread": 1.8}, "300 °C": {"r²SCAN": 3.5, "PBEsol": 4.3, "RPBE": 4.6, "spread": 1.1}, "400 °C": {"r²SCAN": 4.9, "PBEsol": 5.6, "RPBE": 5.9, "spread": 1.0}}}, "log10 of the defect's own diffusion coefficient at 300 °C, in cm²/s": {"r²SCAN": -11.4, "PBEsol": -10.6, "RPBE": -10.3}, "limiting saddle, in r²SCAN": {"moving atoms": [{"element": "Si", "neighbours": {"Ta": "1 at 2.47, 1 at 2.53", "Si": "1 at 3.23, 1 at 3.27, 1 at 3.38, 1 at 3.40"}, "Bader charge": -0.33}], "structure": {"elements, in order": "Si12Ta24Si16Ta24", "positions": [[-0.633, 3.9188, 6.5], [0.633, 5.7386, 7.7102], [1.899, 7.5584, 8.9204], [-1.8738, 9.3781, 10.1305], [-1.8738, 11.7925, 6.5], [5.6717, 5.7386, 7.7102], [6.9377, 7.5584, 8.9204], [3.1649, 9.3781, 10.1305], [3.1649, 11.7925, 6.5], [-4.4057, 5.7386, 7.7102], [-3.1397, 7.5584, 8.9204], [-0.633, 1.5044, 10.1305], [-4.425, 8.1702, 6.7092], [3.1524, 6.156, 7.0825], [1.8864, 3.5013, 7.1277], [-1.8544, 9.3607, 7.5009], [-0.6523, 3.9361, 9.1296], [1.8864, 1.9219, 9.5028], [-0.6204, 7.1409, 9.5481], [1.9183, 5.1267, 9.9213], [0.6137, 8.1702, 6.7092], [1.9116, 14.0297, 7.0825], [0.6456, 11.375, 7.1277], [3.1843, 9.3607, 7.5009], [4.3864, 3.9361, 9.1296], [0.6456, 9.7956, 9.5028], [4.4183, 7.1409, 9.5481], [0.6775, 13.0004, 9.9213], [5.6524, 8.1702, 6.7092], [-1.8863, 6.156, 7.0825], [5.6843, 11.375, 7.1277], [-0.6136, 1.487, 7.5009], [3.1456, 11.8098, 9.1296], [5.6843, 9.7956, 9.5028], [-5.6591, 7.1409, 9.5481], [-3.1204, 5.1267, 9.9213], [0.6161, 3.3289, 11.3544], [1.8804, 5.1478, 12.5623], [3.1546, 7.0515, 13.942], [0.642, 0.89, 15.0602], [0.6109, 4.6937, 16.009], [-0.6278, 11.2064, 11.3508], [0.6512, 13.0117, 12.5808], [1.9035, 14.8738, 13.9549], [-0.5757, 8.7875, 15.0448], [-0.5406, 12.592, 16.0026], [4.4139, 11.2071, 11.346], [-3.1409, 5.1366, 12.5751], [-1.8746, 6.9782, 13.9563], [4.4474, 8.7987, 15.0437], [4.4367, 12.5679, 16.0029], [3.157, 2.7427, 16.3641], [1.8914, 7.584, 11.5712], [-0.6445, 5.6157, 11.9408], [3.134, 2.9066, 11.9779], [0.6491, 0.8275, 12.3286], [0.6271, 3.2238, 13.9844], [-3.1582, 9.2141, 14.254], [0.6515, 6.5855, 14.3312], [3.159, 4.6299, 14.7701], [6.9308, 7.579, 11.5726], [4.3907, 5.629, 11.9374], [1.891, 10.7683, 11.9722], [-0.5834, 8.7072, 12.3258], [-0.6283, 11.1151, 13.9785], [1.8782, 9.297, 14.2225], [5.6619, 6.6013, 14.3071], [1.9221, 12.4416, 14.8054], [-3.1416, 7.5832, 11.5811], [3.1507, 13.4905, 11.9401], [-1.9043, 2.8877, 11.9735], [4.4569, 8.719, 12.3273], [4.4109, 11.1154, 13.9771], [6.9235, 9.2759, 14.2284], [-4.4133, 6.5659, 14.3049], [-1.8875, 4.5528, 14.8013]]}}}, "across [-111]": {"the hops in one period of r²SCAN's route, each in some orientation and sense": [7, 3, 6, 5], "limiting hop": {"r²SCAN": 7, "PBEsol": 7, "RPBE": 7}, "migration barrier, eV": {"r²SCAN": 1.8, "PBEsol": 1.78, "RPBE": 1.63, "spread": "0.17 eV, or 10% of their mean size"}, "rates": {"r²SCAN unstable mode, i THz": 3.1, "r²SCAN Vineyard prefactor from form 1, in the fixed cell, THz": 12.0, "log10 of the passages over one such saddle each way, per second, over the number of defects in the lowest form": {"100 °C": {"r²SCAN": -11.3, "PBEsol": -10.9, "RPBE": -8.9, "spread": 2.4}, "300 °C": {"r²SCAN": -2.8, "PBEsol": -2.5, "RPBE": -1.3, "spread": 1.5}, "400 °C": {"r²SCAN": -0.4, "PBEsol": -0.2, "RPBE": 0.9, "spread": 1.3}}}, "log10 of the defect's own diffusion coefficient at 300 °C, in cm²/s": {"r²SCAN": -17.2, "PBEsol": -17.0, "RPBE": -15.8}, "limiting saddle, in r²SCAN": {"moving atoms": [{"element": "Si", "off the straight line": 0.31, "neighbours": {"Si": "1 at 2.32", "Ta": "1 at 2.50, 1 at 3.40"}, "Bader charge": 0.02}], "structure": {"elements, in order": "Si12Ta24Si16Ta24", "positions": [[-0.633, 3.9188, 6.5], [0.633, 5.7386, 7.7102], [1.899, 7.5584, 8.9204], [-1.8738, 9.3781, 10.1305], [-1.8738, 11.7925, 6.5], [5.6717, 5.7386, 7.7102], [6.9377, 7.5584, 8.9204], [3.1649, 9.3781, 10.1305], [3.1649, 11.7925, 6.5], [-4.4057, 5.7386, 7.7102], [-3.1397, 7.5584, 8.9204], [-0.633, 1.5044, 10.1305], [-4.425, 8.1702, 6.7092], [3.1524, 6.156, 7.0825], [1.8864, 3.5013, 7.1277], [-1.8544, 9.3607, 7.5009], [-0.6523, 3.9361, 9.1296], [1.8864, 1.9219, 9.5028], [-0.6204, 7.1409, 9.5481], [1.9183, 5.1267, 9.9213], [0.6137, 8.1702, 6.7092], [1.9116, 14.0297, 7.0825], [0.6456, 11.375, 7.1277], [3.1843, 9.3607, 7.5009], [4.3864, 3.9361, 9.1296], [0.6456, 9.7956, 9.5028], [4.4183, 7.1409, 9.5481], [0.6775, 13.0004, 9.9213], [5.6524, 8.1702, 6.7092], [-1.8863, 6.156, 7.0825], [5.6843, 11.375, 7.1277], [-0.6136, 1.487, 7.5009], [3.1456, 11.8098, 9.1296], [5.6843, 9.7956, 9.5028], [-5.6591, 7.1409, 9.5481], [-3.1204, 5.1267, 9.9213], [0.6086, 3.331, 11.3506], [1.8822, 5.1544, 12.5749], [3.1413, 7.0378, 13.926], [0.6213, 0.9125, 15.0469], [0.6148, 4.7279, 15.9909], [-0.6278, 11.2048, 11.3498], [0.6484, 13.01, 12.5872], [1.8928, 14.8716, 13.974], [-0.7362, 8.7974, 15.059], [-0.6465, 12.5902, 16.0076], [4.4106, 11.2081, 11.343], [-3.154, 5.1424, 12.5744], [-1.9125, 6.9899, 13.9621], [4.4489, 8.7976, 15.028], [4.4367, 12.5662, 15.9945], [0.9782, 9.1071, 16.5965], [1.884, 7.5882, 11.5532], [-0.6553, 5.6224, 11.9479], [3.1243, 2.9012, 11.9651], [0.6419, 0.8286, 12.332], [0.5992, 3.2498, 13.9841], [-3.2133, 9.2715, 14.205], [0.6268, 6.6109, 14.3123], [3.1568, 4.6046, 14.7809], [6.9305, 7.5726, 11.5749], [4.3893, 5.6205, 11.9414], [1.9007, 10.7565, 11.9648], [-0.5884, 8.7198, 12.361], [-0.6558, 11.1369, 13.9737], [1.8634, 9.3359, 14.2655], [5.6462, 6.5984, 14.314], [1.8973, 12.4151, 14.8116], [-3.1441, 7.5859, 11.5811], [3.1397, 13.4932, 11.9421], [-1.9121, 2.8911, 11.9665], [4.4653, 8.7101, 12.3057], [4.4101, 11.1181, 13.9652], [6.9202, 9.2863, 14.2192], [-4.4269, 6.5858, 14.3153], [-1.897, 4.5648, 14.7943]]}}}}, "for reference, copper's adatom on (111), calculated alike": {"migration barrier, eV": {"r²SCAN": 0.05, "PBEsol": 0.05, "RPBE": 0.05}, "activation energy, with its formation, eV": {"r²SCAN": 0.94, "PBEsol": 0.99, "RPBE": 0.75}}, "doubts": ["Some of these results are doubtful; see the notes after them."], "notes_on_the_results": {"doubts": ["In r²SCAN the Si adatom on (211) forms for under 0.15 eV, so in equilibrium this face wouldn't stay in this form."]}, "run_times": ["r²SCAN relaxation of the crystal, and its stresses in each functional, in the DFT code (6 atoms): 77 s on 16 vCPUs (AMD EPYC).", "r²SCAN relaxation of the clean face in the DFT code (25 atoms): 36 s on 16 vCPUs (Intel Xeon 6975P-C).", "r²SCAN relaxation, 8 runs (75 to 76 atoms): 11 to 13 s each on one H100.", "r²SCAN single point, with a search for lower electronic states, in the DFT code, 9 runs (75 to 76 atoms): 33 to 59 s each on one H100.", "PBEsol single point, with a search for lower electronic states, in the DFT code, 8 runs (75 to 76 atoms): 16 to 28 s each on one H100.", "RPBE single point, with a search for lower electronic states, in the DFT code, 9 runs (75 to 76 atoms): 15 to 28 s each on one H100.", "r²SCAN vibrations in the DFT code (75 atoms): 133 s on one H100.", "search for forms and paths on a learned potential (76 atoms): 1,239 s on 16 vCPUs (AMD EPYC).", "r²SCAN single points on proposed structures in the DFT code, 5 runs (76 atoms): 10 to 20 s each on one H100.", "r²SCAN climbing-image elastic band in the DFT code, 5 runs (76 atoms): 31 to 48 s each on one H100.", "r²SCAN climbing-image elastic band in the DFT code, 4 runs (76 atoms): 542 to 913 s each on 16 vCPUs (AMD EPYC, Intel Xeon).", "RPBE single point, with a search for lower electronic states, in the DFT code, 5 runs (76 atoms): 211 to 722 s each on 16 vCPUs (Intel Xeon).", "r²SCAN vibrations, for some of the atoms, in the DFT code, 4 runs (76 atoms): 135 to 156 s each on one H100.", "PBEsol single point, with a search for lower electronic states, in the DFT code, 6 runs (76 atoms): 165 to 377 s each on 16 vCPUs (AMD EPYC, Intel Xeon).", "r²SCAN single point, with a search for lower electronic states, in the DFT code, 5 runs (76 atoms): 1,072 to 1,891 s each on 16 vCPUs (AMD EPYC, Intel Xeon).", "r²SCAN vibrations, for some of the atoms, in the DFT code, 5 runs (76 atoms): 6,858 to 12,341 s each on 16 vCPUs (Intel Xeon).", "search for forms and paths on a learned potential (76 atoms): 679 s on 32 vCPUs (Intel Xeon)."]}